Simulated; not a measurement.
{"formula": "Ag2MnAlSe4", "space_group": "I-4", "property": "magnetocrystalline anisotropy and orbital moments", "method": {"name": "r²SCAN with spin–orbit coupling, in the projected form, by second variation, summed by tetrahedra", "program": "dft", "known_error": "On 20 ferromagnetic metals in our tests, given their measured structures and orders, it had the measured easy direction for 16 and the anisotropy constant within a factor of two for 10, but another order can reverse its sign. r²SCAN has no unique form for spins that can tilt. On 60 random magnets with small cells, in the DFT code but with smearing, older PAW data and coarser k-meshes, the spin–orbit part in its multicollinear form, which we trust less, differed from the projected form's by a median of 21%, and had the other sign for 6. In the projected form, second variation came within 10% of self-consistent runs for 56 of the 58 of those that had both."}, "notes": ["The anisotropy is for 0 K, and includes the dipolar energy. We haven't tested the orbital moments against measurements.", "An element's sites are numbered as they come in the structure.", "The remaining notes are on the crystal's structure and ground state.", "Without a U, r²SCAN+rVV10 can turn an insulating sulfide or selenide with moments into a metal, as r²SCAN did GaV₄S₈ in our tests, though most such metals had no gap in HSE06 either.", "r²SCAN+rVV10 can give a metal moments that are too large, or that the real one lacks, and can choose the wrong order."], "caution": "Some of these results are doubtful; see the notes after them.", "structure": {"cell": {"a": 5.897, "c": 11.292}, "sites": [["Ag", "2a", 0, 0, 0], ["Ag", "2c", 0, 0.5, 0.25], ["Mn", "2b", 0, 0, 0.5], ["Al", "2d", 0, 0.5, 0.75], ["Se", "8g", 0.2229, 0.2562, 0.6278]], "relaxed_in": "r²SCAN+rVV10", "starting_structure": "a calculated one from the Alexandria database"}, "values": {"anisotropy_constant_MJ_per_m3": 0.023, "anisotropy_energy_meV_per_magnetic_atom": 0.028, "easy_axis": "c", "direction_is_clear_of_the_k_point_error": false, "spin_magnetisation_T": 0.24, "orbital_moments_μB": {"spins along c": {"Ag1": 0.006, "Ag2": 0.012, "Mn": 0.018, "Se": 0.01}, "spins along a": {"Ag1": 0.005, "Ag2": 0.004, "Mn": 0.022, "Se": 0.011}}}, "ground_state": {"method": "r²SCAN+rVV10", "program": "dft", "energy_above_hull_meV_per_atom": 58, "magnetic_order": "ferromagnetic"}, "notes_on_the_results": {"notes": ["Spin–orbit coupling is added to the collinear state by second variation. In r²SCAN the spin moments within atomic spheres are Ag1 −0.06, Ag2 −0.07, Mn 4.04, Se −0.06 μB.", "The easy axis comes out as c. Spins at right angles to it, along a, cost 0.028 meV per magnetic atom more, so K = 0.023 MJ/m³, to within about 0.044 from the k-points and how they are summed. K is too near its error, so which direction is easier isn't settled.", "In meV per magnetic atom, the energy along a less that along c is made of +0.024 from spin–orbit coupling in second variation with smearing, +0.008 from removing the smearing and −0.004 from the dipolar fields between the atoms (without a sample's shape). Half the change in each element's spin–orbit energy is Ag +0.063, Mn +0.010, Al −0.001, Se −0.047. That splits what two elements cause together equally between them, and would add up to the first part if second order were exact.", "Orbital moments are means over a site's atoms, projected on orthogonalised (Löwdin) atomic orbitals, in second variation, and positive where parallel to the atom's spin.", "The anisotropy field 2|K|/M would be 0.240 T and the hardness 0.71, but no field, magnetic hardness or energy product is given as a value, since K's sign isn't settled.", "The elements' parts nearly cancel, so second variation may be far off a self-consistent result.", "The dipolar part is summed over the spin density of the run without spin–orbit coupling. It leaves out each atom's field on itself, taking an atom to be all the points that lie nearest to it. With touching spheres as the atoms, it would be −0.005 meV per magnetic atom, in place of −0.004.", "In its projected form, r²SCAN sees the spin density only along the direction that is being tested, so a tilt of the spins away from that direction has no exchange field.", "The finest k-mesh has 6,615 points. The directions' energies are summed on it by tetrahedra, which have no smearing but converge more slowly with the k-mesh. The density, the spin and orbital moments and the elements' shares have a Gaussian smearing of 0.1 eV. The PAW data and the cutoff, of 528 eV, are the defaults of the DFT code.", "The remaining notes are on the crystal's structure and ground state.", "The Mn ions lie on a symmetry axis and, by a rough count from the net moment, may have their d level partly filled. Uniform strains that split it led to no clearly lower state, but no run started from a Jahn–Teller distortion that alternates from ion to ion. So r²SCAN+rVV10 could have missed a gap that needs such a distortion, or an order of the orbitals or charges."]}, "run_times": {"this_property": ["r²SCAN single point (8 atoms, 245 k-points, spin-polarised): 53 s on 4 vCPUs (Intel Xeon).", "NumPy and SciPy, dipolar sum over the spin density: 7 s on 4 vCPUs (Intel Xeon).", "r²SCAN single point with force-theorem magnetic anisotropy, continued from the converged state, 2 runs (8 atoms, 245 k-points, spin-polarised): 7.8 min (1,960-point k-mesh for the non-self-consistent bands) and 18 min (6,615-point k-mesh for the non-self-consistent bands) on 4 vCPUs (Intel Xeon).", "Together these used 1.8 vCPU-hours."]}}